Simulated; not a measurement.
{"formula": "W5Mo6Cr", "space_group": "Immm", "property": "Bader charges", "method": {"name": "r²SCAN, with Bader's analysis of the density", "program": "our DFT code", "known_error": "In our tests on over 100 crystals, our DFT code's and VASP's mean charges of an element differed by 0.01 e in the median, and by about 0.3 e at most, in perchlorates, where our DFT code's match a calculation with all the electrons."}, "notes": ["Sites are numbered by element in the order of the structure's list, and are given only where an element's atoms differ by 0.05 e or more.", "A Bader charge is not an oxidation state: in a salt it's usually smaller, and in an alloy it also counts how the atoms share the space.", "Our own script averages the atoms' charges, and gives any maximum of the density on a bond between two like atoms of a non-metal or metalloid to those atoms.", "Electrons between the atoms, as in an electride, count as an atom's unless the density has a maximum there.", "The values leave out spin–orbit coupling.", "The remaining notes are on the crystal's structure and ground state.", "r²SCAN puts the magnetic metals Cr, Fe and Co too low in energy beside many of their compounds, so one that has been made can seem unstable, most of all where that element is among its competing phases.", "r²SCAN can give a metal moments that are too large, or that the real one lacks, and can choose the wrong order."], "structure": {"cell": {"a": 4.441, "b": 6.277, "c": 13.324}, "sites": [["W", "2a", 0, 0, 0], ["W", "4i", 0, 0, 0.3347], ["W", "4j", 0.5, 0, 0.1665], ["Mo", "4h", 0, 0.2473, 0.5], ["Mo", "8l", 0, 0.2514, 0.1656], ["Cr", "2d", 0.5, 0, 0.5]], "relaxed_in": "r²SCAN", "starting_structure": "a calculated one from the Alexandria database"}, "values": {"mean_charges_e": {"W": -0.11, "Mo": 0.03, "Cr": 0.37}, "charges_of_unlike_sites_e": {"W1": -0.14, "W2": -0.14, "W3": -0.05}, "mean_basin_volumes_Å3": {"W": 16.5, "Mo": 15.2, "Cr": 11.7}}, "ground_state": {"method": "r²SCAN", "program": "our DFT code", "energy_above_hull_meV_per_atom": 54, "magnetic_order": "ferromagnetic"}, "run_times": {"this_property": ["Our DFT code, r²SCAN single point with Bader charges (12 atoms, 480 k-points, spin-polarised): 57 s on 16 vCPUs (AMD EPYC)."]}}